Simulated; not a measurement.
{"formula": "AgF", "space_group": "Pm-3m", "property": "surface energy and work function", "of": {"face": "(1 1 1)", "termination": "half a plane of Ag, with F at 0.86 Å beneath it as cut"}, "method": {"name": "r²SCAN on a slab", "program": "dft", "known_error": "In our r²SCAN tests, work functions were 0.2 eV too low on average and up to 0.7 (37 faces of 16 crystals), and five elements' mean surface energies within 21% of measurement; compounds' are untested."}, "notes": ["The surface stress is rough: in our test on one face of a metal, it went from 0.8 to 1.9 N/m with the mesh and the thickness.", "The cut leaves half of one plane on each side, and a face that ends in a whole plane can have very different values.", "The cut breaks 39.1 Ag–F (2.58 Å) and 19.6 Ag–Ag (2.98 Å) bonds per nm², for the two new faces together.", "The slab is bare and stoichiometric. A learned potential (PET-OMat) chose its cut and starting positions, from which r²SCAN relaxed it. A reconstruction may have been missed, and no other thickness was tried.", "The remaining notes are on the crystal's structure and ground state.", "r²SCAN puts Cu's and Ag's filled d levels too high, so such a compound's gap is typically 1 to 2 eV too narrow, and can close."], "caution": "Some of these results are doubtful; see the notes after them.", "values": {"surface_energy_J_per_m2": 0.52, "work_function_eV": null, "tensile_surface_stress_averaged_over_directions_N_per_m": 0.2, "outer_atoms_move_out_from_slab_middle_A": {"Ag": -0.25}}, "structure": {"cell": {"a": 2.976}, "sites": [["Ag", "1a", 0, 0, 0], ["F", "1b", 0.5, 0.5, 0.5]], "relaxed_in": "r²SCAN", "starting_structure": "a calculated one from the Materials Cloud three-dimensional crystals database, as copied in the data set Massive Atomic Diversity", "slab": {"atoms": 36, "thickness_A": 15.5, "surface_cell": {"a": 4.21, "b": 7.29, "gamma": 90.0}}}, "ground_state": {"method": "r²SCAN", "program": "dft", "energy_above_hull_meV_per_atom": 14, "magnetic_order": "none"}, "notes_on_the_results": {"notes": ["The crystal has next to no gap, but the slab has one of 0.31 eV, and its Fermi level is taken at the middle of that. So its levels are unreliable, and aren't given as values.", "Another cut of this face gives 0.5 J/m².", "The remaining notes are on the crystal's structure and ground state.", "The crystal lies 14 meV per atom above another structure of this formula, one from our own calculations in space group P6_3/mmc."]}, "run_times": {"this_property": ["The learned potential PET-OMat, first guess at the structure, which DFT may not use (2 atoms): 8 s on 4 vCPUs (AMD EPYC).", "The learned potential PET-OMat, screening and relaxations of candidate slabs, 3 runs (at most 112 atoms): from 38 s (1 face) to 2.8 min (7 faces) on 16 vCPUs (AMD EPYC), summing to 4.1 min.", "r²SCAN relaxation in a fixed cell, 4 runs (cell with vacuum): from 63 s (36 atoms, 45 k-points, 9 steps) to 3.6 min (48 atoms, 42 k-points, 8 steps) on 16 vCPUs (AMD EPYC), summing to 7.7 min.", "r²SCAN single point, 5 runs: from 27 s (4 atoms, 4,410 k-points) to 3.4 min (48 atoms, 90 k-points, cell with vacuum) on 16 vCPUs (AMD EPYC), summing to 7.5 min.", "r²SCAN single point, 2 runs (4 atoms): 9 s (3,718 k-points) and 35 s (3,952 k-points) on 4 vCPUs (AMD EPYC).", "r²SCAN single point with band energies, 4 runs (cell with vacuum): from 58 s (36 atoms, 104 k-points, bands at 26 k-points) to 4.2 min (48 atoms, 90 k-points, bands at 29 k-points) on 16 vCPUs (AMD EPYC), summing to 8.8 min.", "Together these used 7.5 vCPU-hours.", "These runs were for 4 cuts of its faces together."]}}